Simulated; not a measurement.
{"formula": "Sr10(PO4)6S", "space_group": "P-3", "property": "orbital make-up of the electronic states", "method": {"name": "r²SCAN, with Löwdin's projections of the states", "program": "our DFT code", "known_error": "In our tests on 61 crystals, our DFT code and VASP agreed within 0.05 eV on a centre and 1 point on a share nine times in ten, but another choice of orbitals often changes a share by 10 to 60% of itself, and typically moves a centre by 0.1 eV, or by 0.3 for an early metal's d and 0.7 for a metal's p."}, "notes": ["Our DFT code projects the states on free atoms' orbitals, made orthogonal by Löwdin's method, and our own script averages over energy, so counts and shares are approximate.", "A shell's centre is the mean energy of the middle 80% of its filled states, over all its element's atoms, and its marks are the means around their 10% and 90% points. Its count includes its share of the bonds, so a formally empty shell has one too.", "What a shell has below the lowest energy that is counted, as in the 2s bands of N, O and F, is left out, so its count can be short.", "Energies are from the valence-band top, and states are counted down to −12 eV. A shell may have gaps between its marks, so its centre is a mean and needn't be a level. Weight in a distant band can pull a mark far out, and the centre too.", "The shares of the highest filled and the lowest empty state are means over any states that are degenerate with them. Those within 0.3 eV can differ, since a flatter band nearby can outweigh that state.", "The empty d shell of Sr is projected on for the shares, and not for the counts.", "The d shell of Sr is wide enough to take in part of the neighbours' states, so its weight in the filled states can be too high.", "The remaining notes are on the crystal's structure and ground state.", "The gap in r²SCAN is typically 20 to 30% too narrow, by our tests."], "caution": "Some of these results are doubtful; see the notes after them.", "structure": {"cell": {"a": 9.825, "c": 7.216}, "sites": [["Sr", "2d", "1/3", "2/3", 0.0192], ["Sr", "2d", "1/3", "2/3", 0.5212], ["Sr", "6g", 0.0133, 0.2584, 0.7583], ["P", "6g", 0.0299, 0.3993, 0.2527], ["O", "6g", 0.0661, 0.312, 0.4056], ["O", "6g", 0.0999, 0.3813, 0.0694], ["O", "6g", 0.1135, 0.5778, 0.2936], ["O", "6g", 0.1495, 0.6697, 0.7613], ["S", "1a", 0, 0, 0]], "relaxed_in": "r²SCAN", "starting_structure": "a measured one from the Crystallography Open Database"}, "values": {"filled_shells": {"P 3p": {"electrons_per_atom": 1.0, "centre_eV": -5.73, "lower_mark_eV": -6.1, "upper_mark_eV": -4.3}, "O 2p": {"electrons_per_atom": 5.1, "centre_eV": -3.41, "lower_mark_eV": -6.3, "upper_mark_eV": -1.5}, "S 3p": {"electrons_per_atom": 5.4, "centre_eV": -0.25, "lower_mark_eV": -1.1, "upper_mark_eV": 0.0}}, "shares_within_0.3_eV_of_the_valence_band_top_percent": {"S 3p": 74, "O 2p": 12, "Sr 4d": 10, "the rest": 4}, "shares_within_0.3_eV_of_the_conduction_band_bottom_percent": {"Sr 4d": 53, "O 2p": 5, "P 3p": 2, "the rest": 40}, "shares_of_the_highest_filled_state_percent": {"S 3p": 73, "O 2p": 15, "Sr 4d": 9, "the rest": 4}, "shares_of_the_lowest_empty_state_percent": {"Sr 4d": 46, "O 2p": 3, "P 3p": 2, "the rest": 50}}, "ground_state": {"method": "r²SCAN", "program": "our DFT code", "energy_above_hull_meV_per_atom": 0, "magnetic_order": "none"}, "notes_on_the_results": {"notes": ["The rest of the states lies in shells that aren't named, such as most elements' outer s, or in no orbital, as between the atoms. At the conduction-band bottom it is so large that the named shells are a poor description. Most metals' empty p shells aren't projected on, so their neighbours' counts and shares take in part of that weight."]}, "run_times": {"this_property": ["Our DFT code, r²SCAN single point with density of states, 2 runs (41 atoms, 36 k-points, 392-point k-mesh for the density of states): 70 to 76 s each on 16 vCPUs (AMD EPYC).", "Of these, the runs added for the analysis of the shells (methods run: r²SCAN) used 20 vCPU-minutes.", "Of these, the runs added for the analysis of the band edges (methods run: r²SCAN) used 19 vCPU-minutes.", "A calculation may also rest on runs that weren't added for it."]}}